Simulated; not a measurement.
{"formula": "Nb2NiSe2S4", "space_group": "C2/m", "property": "phonon spectrum", "method": {"name": "harmonic phonons by finite displacements in r²SCAN+rVV10", "program": "The DFT code for the forces and phonopy 4.13 for the interpolation, with our own scripts for the force constants and sums", "known_error": "In our tests on crystals that r²SCAN makes metals without moments, the entropy at 298 K was typically 2% from the measured one and at worst 13% too low (13 crystals), the highest optical frequency at Γ, without any longitudinal shift, typically 4% and at worst 14% (14), and the zone's boundary wasn't tested."}, "notes": ["The force constants are from frozen waves at 6 distinct wavevectors, on a superlattice that is at least 6 Å across. The softest waves were calculated again with more k-points.", "The electrons are smeared by 0.15 eV, which weakens any anomaly that comes from the Fermi surface.", "The sums over the modes are given whether or not the crystal survives to each temperature, and leave out anharmonicity, thermal expansion and the electrons' part.", "The k-points can move a metal's low modes far: in our tests a denser mesh raised one by half in one metal, and made a large imaginary one real in another.", "An instability that the Fermi surface causes between the calculated wavevectors could be missed, as could a weak one to a uniform strain.", "The Debye temperature is that of a Debye spectrum with the same mean frequency, and can lie far from the usual one, which rests on the sound waves.", "Wavevectors q are in the reciprocal axes of the conventional cell."], "caution": "Some of these results are doubtful; see the notes after them.", "structure": {"cell": {"a": 12.18, "b": 3.317, "c": 9.865, "beta": 116.62}, "sites": [["Ni", "2a", 0, 0, 0], ["Nb", "4i", 0.3204, 0, 0.7107], ["Se", "4i", 0.0024, 0, 0.7663], ["S", "4i", 0.1997, 0, 0.116], ["S", "4i", 0.335, 0, 0.4555]], "relaxed_in": "r²SCAN+rVV10", "starting_structure": "a calculated one from the Open Quantum Materials Database"}, "values": {"has_imaginary_modes": false, "highest_frequency_cm-1": 397, "optical_frequencies_at_gamma_cm-1": [78, 90, 105, 116, 116, 128, 160, 166, 175, 201, 220, 249, 268, 269, 273, 282, 298, 304, 324, 353, 360, 367, 383, 393], "frequencies_at_zone_boundary_cm-1": {"q = (1, 0, 0)": [28, 46, 51, 72, 96, 103, 116, 118, 134, 143, 168, 181, 196, 212, 246, 257, 279, 281, 290, 292, 306, 316, 345, 369, 373, 375, 397], "q = (0, 0, 1/2)": [29, 38, 46, 65, 98, 101, 112, 123, 135, 151, 163, 179, 196, 214, 248, 255, 282, 285, 288, 293, 306, 316, 346, 368, 375, 381, 392], "q = (1, 0, 1/2)": [30, 32, 50, 76, 86, 108, 108, 115, 129, 158, 164, 174, 202, 222, 248, 262, 270, 271, 282, 301, 305, 322, 347, 363, 369, 377, 397], "q = (1/2, 1/2, 1/2)": [68, 97, 106, 126, 132, 153, 163, 169, 191, 198, 202, 203, 226, 226, 262, 262, 293, 294, 309, 322, 323, 328, 329, 334, 354, 362, 377], "q = (1/2, 1/2, 0)": [69, 96, 107, 129, 130, 152, 164, 170, 191, 199, 200, 204, 222, 226, 262, 267, 292, 294, 308, 321, 324, 326, 328, 334, 356, 361, 377]}, "dispersion_cm-1": {"(ζ, 0, 0)": {"ζ = 0": [0, 0, 0, 78, 90, 105, 116, 116, 128, 160, 166, 175, 201, 220, 249, 268, 269, 273, 281, 299, 304, 324, 353, 360, 367, 383, 393], "ζ = 1/2*": [22, 31, 56, 66, 74, 110, 118, 122, 131, 151, 167, 179, 197, 215, 254, 254, 277, 279, 285, 296, 304, 320, 348, 365, 369, 380, 395], "ζ = 1": [28, 46, 51, 72, 96, 103, 116, 118, 134, 143, 168, 181, 196, 212, 246, 257, 279, 281, 290, 292, 306, 316, 345, 369, 373, 375, 397]}, "(0, ζ, 0)": {"ζ = 0": [0, 0, 0, 78, 90, 105, 116, 116, 128, 160, 166, 175, 201, 220, 249, 268, 269, 273, 281, 299, 304, 324, 353, 360, 367, 383, 393], "ζ = 1/2*": [68, 97, 106, 129, 131, 155, 159, 173, 191, 198, 199, 206, 221, 226, 263, 266, 294, 294, 307, 321, 324, 327, 327, 335, 355, 362, 377], "ζ = 1": [28, 46, 51, 72, 96, 103, 116, 118, 134, 143, 168, 181, 196, 212, 246, 257, 279, 281, 290, 292, 306, 316, 345, 369, 373, 375, 397]}, "(0, 0, ζ)": {"ζ = 0": [0, 0, 0, 78, 90, 105, 116, 116, 128, 160, 166, 175, 201, 220, 249, 268, 269, 273, 281, 299, 304, 324, 353, 360, 367, 383, 393], "ζ = 1/4*": [18, 19, 53, 70, 71, 109, 119, 124, 132, 151, 165, 178, 199, 217, 253, 255, 277, 281, 284, 297, 304, 321, 348, 366, 370, 382, 392], "ζ = 1/2": [29, 38, 46, 65, 98, 101, 112, 123, 135, 151, 163, 179, 196, 214, 248, 255, 282, 285, 288, 293, 306, 316, 346, 368, 375, 381, 392]}}, "density_of_states": {"bin_width_cm-1": 20, "percent_of_modes": [0, 1, 2, 4, 5, 5, 6, 6, 8, 6, 5, 4, 4, 6, 7, 8, 8, 5, 7, 3]}, "mean_frequency_cm-1": 227, "mean_frequency_by_element_cm-1": {"Ni": 204, "Nb": 203, "Se": 163, "S": 277}, "debye_temperature_of_the_mean_frequency_K": 435, "widest_gap_cm-1": 0, "zero_point_energy_meV_per_atom": 42.2, "vibrational_free_energy_meV_per_atom": {"50 K": 42, "100 K": 39, "200 K": 25, "298 K": 1, "600 K": -113, "1000 K": -322}, "vibrational_entropy_J_per_K_mol_atoms": {"50 K": 2.4, "100 K": 7.9, "200 K": 19.0, "298 K": 27.4, "600 K": 43.8, "1000 K": 56.3}, "isochoric_heat_capacity_J_per_K_mol_atoms": {"50 K": 4.6, "100 K": 11.9, "200 K": 19.6, "298 K": 22.3, "600 K": 24.2, "1000 K": 24.7}, "isochoric_specific_heat_at_298_K_J_per_g_K": 0.378, "mean_on_site_force_constant_N_per_m": {"Ni": 188, "Nb": 275, "Se": 145, "S": 158}, "rms_displacement_along_one_axis_at_298_K_Å": null, "rms_displacement_along_one_axis_at_0_K_Å": null, "rms_displacement_by_axis_at_298_K_Å": null}, "ground_state": {"method": "r²SCAN+rVV10", "program": "dft", "energy_above_hull_meV_per_atom": 30, "magnetic_order": "none"}, "notes_on_the_results": {"notes": ["No mode is imaginary at the wavevectors that were calculated. Between them the interpolation dips to 5i cm⁻¹ in a few modes, which is probably its own error.", "The zone's boundary is listed only where a wave doubles the cell. The softest mode there has 44% of its kinetic energy on Nb, 30% on Se and 26% on S, and moves the atoms mostly along b.", "The spectrum has no gap wider than 6 cm⁻¹.", "The displacements are unsettled and may be far off, and the sums at 50 to 200 K are less sure than the rest, since they rest on the longest waves, which the interpolation makes too soft.", "The dispersion's lines are in the reciprocal axes of the conventional cell, and run from Γ up to the wave that doubles the primitive cell. A point with * is interpolated, which is least sure for the lowest branches, and can make a real mode imaginary. On a superlattice under 10 Å across, a low mode with * can be off by half or more, as one was in our test of HfVGe. Here the interpolation may well make the lowest modes too soft."]}, "run_times": {"this_property": ["r²SCAN+rVV10 single point, 112 runs: from 11 s (9 atoms, 336 k-points) to 89 s (18 atoms, 432 k-points) on 16 vCPUs (AMD EPYC), summing to 74 min.", "phonopy, phonon spectrum and thermal properties from given force constants (9 atoms): 2 s on 4 vCPUs (AMD EPYC).", "phonopy, phonon density of states from given force constants (9 atoms): 1 s on 4 vCPUs (AMD EPYC).", "phonopy, phonon dispersion from given force constants (9 atoms): 2 s on 4 vCPUs (AMD EPYC).", "Together these used 20 vCPU-hours."]}}